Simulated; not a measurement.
{"formula": "La2MnGaO6", "space_group": "P2_1/c", "property": "effective masses", "method": {"name": "r²SCAN+U without spin–orbit coupling or phonons, as the bare bands' conductivity masses, averaged over each edge's carriers at 300 K", "program": "The DFT code and BoltzTraP2 26.3.1", "known_error": "We have no test on magnets, whose masses depend strongly on the functional and the U."}, "notes": ["A carrier's mass is the harmonic mean over directions.", "The distance to the next band is the least at one k-point, among the states within 0.1 eV of the edge.", "A density-of-states mass is that of one band with both spins which would hold as many carriers.", "The moments are held in their order, which a real crystal may have lost at 300 K. Another order, even of nearly the same energy, can halve or double a heavy mass.", "These masses can depend strongly on the U, and with the same U two codes differed by a quarter in one of our tests. Real carriers in such a crystal may hop as small polarons, which are left out.", "Coordinates of k are in the reciprocal axes of the conventional cell.", "The remaining notes are on the crystal's structure and ground state.", "In our tests on oxides, the gap in r²SCAN with a U missed measured ones by 0.5 eV on average, and was about as often too wide as too narrow.", "r²SCAN+U can choose the wrong magnetic order, or give one to a crystal that really has none."], "caution": "Some of these results are doubtful; see the notes after them.", "structure": {"cell": {"a": 5.471, "b": 5.462, "c": 9.683, "beta": 123.35}, "sites": [["La", "4e", 0.2407, 0.0257, 0.7483], ["Mn", "2a", 0, 0, 0], ["Ga", "2d", 0.5, 0, 0.5], ["O", "4e", 0.1763, 0.2247, 0.4603], ["O", "4e", 0.2319, 0.717, 0.4582], ["O", "4e", 0.3406, 0.0111, 0.2659]], "relaxed_in": "r²SCAN+U (U = 1.7 eV on Mn)", "starting_structure": "a calculated one from the Materials Project"}, "values": {"electron_mass_mₑ": 1.8, "electron_masses_by_direction_mₑ": {"along b": 1.5, "at 10° from the normal to the ab plane": 1.6, "at 10° from a": 2.5}, "electron_density_of_states_mass_mₑ": 1.7, "effective_density_of_conduction_states_at_300_K_per_cm3": 5.6e+19, "conduction_bottom_at": "zone-boundary point k = (0.5, 0.5, 0)", "distance_to_the_next_conduction_band_of_its_spin_eV": 0.0, "distance_to_the_conduction_bottom_of_the_other_spin_eV": 1.78, "hole_mass_mₑ": 1.3, "hole_masses_by_direction_mₑ": {"at 10° from the normal to the ab plane": 0.63, "at 10° from a": 2.4, "along b": 2.7}, "hole_density_of_states_mass_mₑ": 1.0, "effective_density_of_valence_states_at_300_K_per_cm3": 2.5e+19, "valence_top_at": "Γ", "distance_to_the_next_valence_band_of_its_spin_eV": 0.74, "distance_to_the_valence_top_of_the_other_spin_eV": 1.56}, "ground_state": {"method": "r²SCAN+U", "program": "dft", "energy_above_hull_meV_per_atom": 15, "magnetic_order": "ferromagnetic"}, "notes_on_the_results": {"notes": ["Two bands of one spin meet at the conduction bottom.", "The gap of these bands, 1.05 eV, is well under HSE06's, 2.45, but HSE06 can overstate the gaps of such compounds, so either may be the nearer.", "The remaining notes are on the crystal's structure and ground state.", "The gap depends on the magnetic order: on the k-points of the final runs in r²SCAN+U, an order with opposed spins at +1.0 meV per Mn has a gap about 0.4 eV wider than the given order's."]}, "run_times": {"this_property": ["r²SCAN+U single point with band energies, 5 runs (20 atoms, 160 k-points, spin-polarised): from 30 s (bands at 67 k-points) to 63 s (bands at 288 k-points) on 16 vCPUs (AMD EPYC), summing to 4.3 min.", "BoltzTraP2, band interpolation and Boltzmann transport (20 atoms, 4 bands, 571 irreducible k-points): 6 s on 4 vCPUs (AMD EPYC).", "Together these used 70 vCPU-minutes."]}}